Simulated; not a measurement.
{"formula": "KB5O7(OH)2", "space_group": "P2_1/c", "property": "band gap", "method": {"name": "HSE06, without phonons or spin–orbit coupling, but for the values that name the coupling", "program": "dft"}, "notes": ["Coordinates of k are in the reciprocal axes of the conventional cell."], "structure": {"cell": {"a": 7.675, "b": 9.053, "c": 12.274, "beta": 119.13}, "sites": [["K", "4e", 0.1518, 0.0763, 0.2654], ["H", "4e", 0.1932, 0.0899, 0.0268], ["H", "4e", 0.4486, 0.5782, 0.6444], ["B", "4e", 0.019, 0.7516, 0.036], ["B", "4e", 0.2588, 0.5635, 0.075], ["B", "4e", 0.2786, 0.7028, 0.2532], ["B", "4e", 0.38, 0.6491, 0.4726], ["B", "4e", 0.4545, 0.1576, 0.5719], ["O", "4e", 0.087, 0.7324, 0.6601], ["O", "4e", 0.0987, 0.6466, 0.9905], ["O", "4e", 0.1329, 0.167, 0.0532], ["O", "4e", 0.2507, 0.631, 0.3504], ["O", "4e", 0.3155, 0.0465, 0.5207], ["O", "4e", 0.3518, 0.5915, 0.1979], ["O", "4e", 0.3571, 0.5623, 0.5564], ["O", "4e", 0.4242, 0.6747, 0.805], ["O", "4e", 0.4685, 0.2467, 0.4842]], "relaxed_in": "r²SCAN", "starting_structure": "a calculated one from the Materials Project"}, "values": {"band_gap_eV": 7.68, "gap_type": "indirect", "valence_top_at": "zone-boundary point k = (0.5, 0, 0)", "conduction_bottom_at": "Γ", "least_direct_gap_eV": 7.77, "least_direct_gap_at": "Γ", "band_gap_with_spin_orbit_eV": 7.68}, "ground_state": {"method": "r²SCAN", "program": "dft", "energy_above_hull_meV_per_atom": 0, "band_gap_eV": 6.56, "magnetic_order": "none"}, "notes_on_the_results": {"notes": ["Spin–orbit coupling doesn't change the gap in r²SCAN on this structure, and so is taken not to change HSE06's."], "on_the_method": {"known_error": "In our tests on 19 crystals other than halides to which it gave over 6 eV, HSE06 missed the measured gap, mostly an edge of absorption, by 0.65 eV on average, and was usually too narrow."}}, "run_times": {"this_property": ["HSE06 single point with band energies (68 atoms, 12 k-points, bands at 6 k-points): 35 s on 32 vCPUs (AMD EPYC).", "r²SCAN+SOC single point with band energies (68 atoms, 18 k-points, with a search for the band edges over many further k-points): 48 s on 16 vCPUs (AMD EPYC).", "Together these used 31 vCPU-minutes.", "Of these, the runs added for a study of the band edges with spin–orbit coupling (methods run: r²SCAN+SOC) used 13 vCPU-minutes.", "A calculation may also rest on runs that weren't added for it."]}}